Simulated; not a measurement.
{"formula": "Ta5Ni", "space_group": "C2/m", "property": "Bader charges", "method": {"name": "r²SCAN, with Bader's analysis of the density", "program": "our DFT code", "known_error": "In our tests on over 100 crystals, our DFT code's and VASP's mean charges of an element differed by 0.01 e in the median, and by about 0.3 e at most, in perchlorates, where our DFT code's match a calculation with all the electrons."}, "notes": ["Sites are numbered by element in the order of the structure's list, and are given only where an element's atoms differ by 0.05 e or more.", "A Bader charge is not an oxidation state: in a salt it's usually smaller, and in an alloy it also counts how the atoms share the space.", "Our own script averages the atoms' charges, and gives any maximum of the density on a bond between two like atoms of a non-metal or metalloid to those atoms.", "Electrons between the atoms, as in an electride, count as an atom's unless the density has a maximum there.", "The values leave out spin–orbit coupling."], "values": {"mean_charges_e": {"Ta": 0.19, "Ni": -0.96}, "charges_of_unlike_sites_e": {"Ta1": 0.0, "Ta2": 0.24, "Ta3": 0.25}, "mean_basin_volumes_Å3": {"Ta": 17.1, "Ni": 15.6}}, "structure": {"cell": {"a": 10.256, "b": 3.315, "c": 6.267, "beta": 108.3}, "sites": [["Ta", "2a", 0, 0, 0], ["Ta", "4i", 0.3362, 0, 0.1735], ["Ta", "4i", 0.3387, 0, 0.6654], ["Ni", "2c", 0, 0, 0.5]], "relaxed_in": "r²SCAN", "starting_structure": "a calculated one from the Alexandria database"}, "ground_state": {"method": "r²SCAN", "program": "our DFT code", "energy_above_hull_meV_per_atom": 108, "magnetic_order": "none"}, "run_times": {"this_property": ["Our DFT code, r²SCAN single point with Bader charges (6 atoms, 972 k-points): 1.8 min on 4 vCPUs (Intel Xeon)."]}}